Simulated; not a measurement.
{"formula": "MoSeS", "space_group": "P-3m1", "property": "surface energy and band edges", "of": {"face": "(0 0 0 1)", "termination": "S, with Mo at 1.52 Å beneath it as cut"}, "method": {"name": "r²SCAN+rVV10 on a slab, with HSE06 for the band edges that are marked so", "program": "dft", "known_error": "In our tests on ten faces, ionisation energies were on average 0.4 eV off in HSE06 and 0.8 in r²SCAN, and up to 1.1 and 1.7 too low (MgO), and seven faces' affinities 0.3 and 0.4 eV off on average, and up to 0.9 and 1.2; the surface energy is untested."}, "notes": ["Layers, chains or molecules can stay where the learned potential left them, with forces under the limit, so the outer atoms' moves are unsure.", "The cut breaks no bond between nearest neighbours.", "The slab is bare and stoichiometric. A learned potential (PET-OMat) chose its cut and starting positions, from which r²SCAN+rVV10 relaxed it, with its middle held. A reconstruction may have been missed."], "caution": "Some of these results are doubtful; see the notes after them.", "structure": {"cell": {"a": 3.241, "c": 12.871}, "sites": [["Mo", "2c", 0, 0, 0.2375], ["Se", "2d", "1/3", "2/3", 0.3688], ["S", "2d", "1/3", "2/3", 0.1193]], "relaxed_in": "r²SCAN+rVV10", "starting_structure": "a calculated one from the Materials Project", "slab": {"atoms": 12, "thickness_A": 25.7, "surface_cell": {"a": 3.24, "b": 3.24, "gamma": 120.0}}}, "values": {"surface_energy_J_per_m2": 0.18, "cleavage_energy_meV_per_A2": 23.1, "ionisation_energy_eV": 5.55, "electron_affinity_eV": 4.7, "ionisation_energy_hse06_eV": 5.77, "electron_affinity_hse06_eV": 4.48, "gap_at_face_eV": 0.85, "tensile_surface_stress_averaged_over_directions_N_per_m": 0.2, "outer_atoms_move_out_from_slab_middle_A": {"S": 0.01}}, "ground_state": {"method": "r²SCAN+rVV10", "program": "dft", "energy_above_hull_meV_per_atom": 16, "magnetic_order": "none"}, "notes_on_the_results": {"notes": ["Those differ slightly, which adds to the error of any difference between the runs, and can by itself fail a check.", "Another cut of this face gives 0.18 J/m².", "The remaining notes are on the crystal's structure and ground state.", "At its size, the gap in r²SCAN+rVV10 is typically 20 to 40% too narrow, by our tests, and can be under half the real one."]}, "run_times": {"this_property": ["The learned potential PET-OMat, first guess at the structure, which DFT may not use (6 atoms): 12 s on 4 vCPUs (Intel Xeon).", "The learned potential PET-OMat, screening and relaxations of candidate slabs (at most 128 atoms, 14 faces): 2.5 min on 16 vCPUs (Intel Xeon).", "r²SCAN+rVV10 relaxation in a fixed cell, 2 runs (6 atoms, 49 k-points, cell with vacuum): 4 s (2 steps) and 5 s (4 steps) on 4 vCPUs (AMD EPYC).", "r²SCAN+rVV10 single point, 3 runs (6 atoms): from 6 s to 7 s (both of those: 81 k-points, cell with vacuum) on 4 vCPUs (Intel Xeon 6975P-C), summing to 19 s.", "r²SCAN+rVV10 relaxation in a fixed cell, 2 runs (12 atoms, 49 k-points, cell with vacuum, 2 steps): 7 to 9 s each on 16 vCPUs (AMD EPYC).", "r²SCAN+rVV10 single point, 4 runs (cell with vacuum): from 5 s (6 atoms, 25 k-points) to 9 s (12 atoms, 81 k-points) on 4 vCPUs (AMD EPYC), summing to 28 s.", "r²SCAN+rVV10 single point with band energies, 3 runs: from 7 s (6 atoms, 225 k-points, bands at 1 k-point) to 13 s (12 atoms, 81 k-points, bands at 19 k-points, cell with vacuum) on 4 vCPUs (AMD EPYC), summing to 33 s.", "HSE06 single point with band energies (6 atoms, 225 k-points, bands at 3 k-points): 35 s on 16 vCPUs (Intel Xeon Platinum 8488C).", "HSE06 single point (6 atoms, 225 k-points): 25 s on 16 vCPUs (AMD EPYC).", "HSE06 single point, 2 runs (6 atoms, 25 k-points, cell with vacuum): 6 to 8 s each on 16 vCPUs (AMD EPYC).", "Together these used 71 vCPU-minutes.", "These runs were for 2 cuts of its faces together."]}}